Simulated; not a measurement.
{"step": "N2* → 2 N*", "covered_by": "Si*, 21 in the cell, or 16.9 a nm²", "face": "tetragonal MoSi₂(112)", "about": "Part of a network of reactions for the thermal atomic layer deposition of MoSi2 on itself. The slab was cut from the crystal at rev-vdW-DF2's lattice (a = 3.215, c = 7.867 Å), and is 8.3 Å thick, with its lowest 57% of atoms held and Si outermost. In rev-vdW-DF2 it had the lowest surface energy of 19 endings of 9 low-index faces that aren't polar, each in its smallest cell, at chemical potentials midway between those of the film's equilibria with its two neighbouring solids. In rev-vdW-DF2's tests of this slab with Cl, CO and an adatom, a finer k-mesh than the energies' moved an energy of adsorption by up to 0.02 eV (1.8%), a wider cell (where the site was the same) by 0.03 eV (2.3%), and more held layers by 0.09 eV (7.4%), where the percentages are of those energies' mean size. Its outer atoms shift off their symmetric places, in patterns that lie within 0.02 eV a cell of one another. The film is taken to be this form of the crystal, though it may grow in another, or be amorphous.", "method": "Plane-wave PAW DFT in our DFT code. rev-vdW-DF2 made the structures and vibrations, from starts that learned potentials proposed, and r²SCAN+rVV10, optB88-vdW and RPBE are single points on those structures. optB88-vdW is close kin to rev-vdW-DF2, so their agreement shows little. RPBE has no dispersion, so it binds large fragments too weakly, to the slab and to each other. A star marks what is adsorbed. Energies are electronic, with no zero-point energy unless they say so. PET-MAD ran with D3 dispersion. The slab is Mo24Si60, with its lowest 48 atoms held, in a cell of 1.24 nm² by 25 Å, with a dipole correction. Its k-mesh is 2×2 shifted for structures and 3×3 for energies, which are extrapolated from a Gaussian smearing of 0.2 eV. Each energy had a search for lower electronic states. rev-vdW-DF2's also tested for a magnet, and the other methods have spin only where it found one. In a bond or a structure the slab's atoms are marked (s) and the layer's (l), and z is from the slab's highest atom under the layer alone. Atoms count as bonded within 1.22 times the sum of their covalent radii plus 0.1 Å, and hollows of different stacking aren't told apart. Wavenumbers are with the slab held still, so by the reduced mass the stretch of a bond to one of its atoms is too low, by up to about half where that atom is much the lighter. The layer is held still too, so the stretch of a heavy atom's bond to one of its light atoms can be several times too low. The layer serves as the surface. Its atoms stay near their places in the lowest arrangement found in which all touch the slab, and none of the slab's moves by over about 1.8 Å. Each energy is taken against that layer alone. Whatever the equation names is added to the whole layer. Whether such a layer would form, or last at a process's temperature, isn't tested here. Each reactant and product is at its lowest found, in a cell of its own with the whole layer.", "the_layer_alone_in_rev-vdW-DF2": {"copies_by_their_bonds": {"Si to 1 Si": 10, "Si to 1 Mo and 2 Si": 5, "Si to 1 Mo and 3 Si": 2, "no bond to the slab": 2, "Si to 1 Mo and 1 Si": 1, "Si to 1 Mo and 4 Si": 1}, "contacts_of_bonding_length_between_copies": {"Si–Si": 33}, "it_rebuilds_the_face": "It moves atoms of the slab by up to about 1.6 Å."}, "search": "The learned potential PET-MAD began 18 scans and 40 guesses with the bonds half made, and refined the lowest. DFT tried 3 of its lowest paths, and a lower one may exist. Moves between sites are taken to be faster than the step.", "known_errors": ["Against 15 barriers of small molecules on Ru, Rh, Ir and NiAl, derived from measurements (three are those of functionals that match molecular beams, one of them RPBE), the mean absolute error was 0.41 eV (46% of the mean size) in rev-vdW-DF2, 0.50 (55%) in r²SCAN+rVV10, 0.35 (39%) in optB88-vdW and 0.16 (18%) in RPBE. On average rev-vdW-DF2 put the 7 from the gas 0.56 eV (77%) too low, the 5 splittings on the surface 0.29 eV (31%) too low and the 3 recombinations 0.28 eV (22%) too high. In rev-vdW-DF2, 29 differences between them of over 0.2 eV (0.87 on average) were 58% off, and 86% had the right sign. So rev-vdW-DF2 missed our pass mark (0.2 eV and 25%, with differences under 50% off and 85% right in sign). RPBE met it. Trends between faces are barely tested. No measured case had a halogen, a precursor or a large ligand, or was on Mo or a silicide.", "That check is of clean faces. Among spectators only two values were checked, water's binding among O on Ru and CO's barrier to burning among O on Rh (with 0.44 of a layer, against the measured 0.5), and the mean absolute error was 0.18 eV (20% of the mean size) in rev-vdW-DF2, 0.33 (37%) in r²SCAN+rVV10, 0.18 (21%) in optB88-vdW and 0.27 (30%) in RPBE. These are too few for a pass.", "A lower arrangement may exist. A fragment that is no step's reactant has seldom had such a start.", "Of 161 random states and tops on covered faces, a search twice as long from another seed found one lower by over 0.1 eV for 29 (18%), by 1.12 eV at most, and only a higher one for 25. It found one for 1 of the 2 that had none.", "In 14 random cases with no spin in the narrower cells, VASP's r²SCAN+rVV10 gave the saddles' heights over their two ends within 0.008 eV of this program's on average (1.0% of their mean size), and 0.04 eV at worst."], "outcome": "The top is a saddle that was converged on DFT's forces, with a negative curvature along its mode. DFT relaxations from its two sides gave the structures before and after it. Those could stop at 0.05 eV/Å, so either may be a shelf and no true minimum.", "top_above_the_reactants_eV": {"covered": {"rev-vdW-DF2": 0.58, "r²SCAN+rVV10": 0.56, "optB88-vdW": 0.54, "RPBE": 1.04, "range": "0.50 eV, 74% of their mean size (0.04 eV without RPBE)"}, "clean": {"rev-vdW-DF2": 1.03, "r²SCAN+rVV10": 1.06, "optB88-vdW": 1.05, "RPBE": 1.63}}, "top_above_the_free_molecule_eV": {"covered": {"rev-vdW-DF2": 0.44, "r²SCAN+rVV10": 0.42, "optB88-vdW": 0.36, "RPBE": 1.11, "range": "0.75 eV, 129% of their mean size (0.08 eV without RPBE)", "signs": "agree"}, "clean": {"rev-vdW-DF2": 0.91, "r²SCAN+rVV10": 0.94, "optB88-vdW": 0.89, "RPBE": 1.69}}, "top_above_the_products_eV": {"covered": {"rev-vdW-DF2": 1.94, "r²SCAN+rVV10": 2.13, "optB88-vdW": 2.01, "RPBE": 1.77, "range": "0.36 eV, 18% of their mean size (0.19 eV without RPBE)"}, "clean": {"rev-vdW-DF2": 2.81, "r²SCAN+rVV10": 3.0, "optB88-vdW": 2.87, "RPBE": 2.73}}, "reaction_energy_eV": {"covered": {"rev-vdW-DF2": -1.36, "r²SCAN+rVV10": -1.57, "optB88-vdW": -1.46, "RPBE": -0.73, "range": "0.84 eV, 66% of their mean size (0.21 eV without RPBE)", "signs": "agree"}, "clean": {"rev-vdW-DF2": -1.78, "r²SCAN+rVV10": -1.93, "optB88-vdW": -1.82, "RPBE": -1.1}}, "rise_of_the_top_from_the_clean_face_eV": {"rev-vdW-DF2": -0.47, "r²SCAN+rVV10": -0.52, "optB88-vdW": -0.53, "RPBE": -0.58, "range": "0.11 eV, 21% of their mean size (0.06 eV without RPBE)", "signs": "agree"}, "rates": {"about": "By transition-state theory, at kT/h over the highest in free energy of the top and the two sides, with no tunnelling, diffusion or count of equivalent paths. Where two fragments meet, a constant is per site, and is to be multiplied by both coverages. The adsorbate's atoms vibrate harmonically on a rigid slab, with imaginary modes and those under 50 cm⁻¹ raised to that, which understates the entropy of what is loosely bound. They leave out the layer's own vibrations and the entropy of its arrangements.", "°C": [200, 300, 400], "forward": {"rev-vdW-DF2_zero_point_change_to_the_top_eV": 0.0, "rev-vdW-DF2_prefactor_over_the_top_at_300_°C_per_s": "2.4e+09", "log10_rate_constant_per_s": {"rev-vdW-DF2": [3.3, 4.3, 5.0], "r²SCAN+rVV10": [3.5, 4.5, 5.1], "optB88-vdW": [3.7, 4.6, 5.2], "RPBE": [-1.5, 0.3, 1.5], "range": [5.2, 4.3, 3.7], "range_without_RPBE": [0.4, 0.3, 0.2]}}, "backward": {"rev-vdW-DF2_zero_point_change_to_the_top_eV": -0.03, "rev-vdW-DF2_prefactor_over_the_top_at_300_°C_per_s": "1.0e+13", "log10_rate_constant_per_s": {"rev-vdW-DF2": [-7.4, -3.8, -1.3], "r²SCAN+rVV10": [-9.4, -5.5, -2.7], "optB88-vdW": [-8.1, -4.4, -1.8], "RPBE": [-5.6, -2.3, 0.0], "range": [3.8, 3.2, 2.7], "range_without_RPBE": [2.0, 1.7, 1.4]}}, "from_the_gas": {"about": "Of an ideal gas that is trapped at every collision, and then either leaves or takes this step, on 15 sites a nm².", "collisions_per_site_and_s_at_10_Pa": [15000.0, 14000.0, 13000.0], "log10_chance_per_collision": {"rev-vdW-DF2": [-8.6, -7.8, -7.1], "r²SCAN+rVV10": [-8.4, -7.6, -7.0], "optB88-vdW": [-7.8, -7.1, -6.6], "RPBE": [-15.8, -13.6, -12.1], "range": [8.0, 6.5, 5.5], "range_without_RPBE": [0.8, 0.7, 0.5]}}}, "in_rev-vdW-DF2": {"apart": {"N2*": "no bond to the slab", "N*": "N to 3 Si"}, "along_the_path": {"before": {"eV_against_the_top_on_the_structures_mesh": -0.03, "parting_N1–N2_Å": 1.61, "bonded": "N to 2 Si (×2)"}, "top": {"eV_against_the_top_on_the_structures_mesh": 0.0, "parting_N1–N2_Å": 1.82, "bonded": "N to 2 Si (×2)"}, "after": {"eV_against_the_top_on_the_structures_mesh": -1.66, "parting_N1–N2_Å": 2.93, "bonded": "N to 2 Si (×2)"}}, "at_the_top": {"bonds_to_the_slab_Å": {"N1–Si(l)": [1.76, 1.76], "N2–Si(l)": [1.75, 1.78]}, "own_bonds_Å": {"N1–N2": 1.82}, "bader_charge_e": -3.01, "bader_charges_e": {"N1": -1.5, "N2": -1.51}, "work_function_eV": {"the_layer_alone": 4.44, "with_it": 4.77}, "wavenumbers_cm-1": "274i 277 489 506 637 672", "structure_Å": "N1 0.00 0.00 3.51; N2 -0.39 -1.78 3.44; Si(l) -1.35 -0.61 2.57; Si(l) 1.17 0.70 2.40; Si(l) 0.41 -2.74 2.17"}}, "doubts": ["Some of these results are doubtful; see the notes after them."], "notes_on_the_results": {"doubts": ["N2* moves distant atoms of the slab or the layer by up to 0.57 Å, so its energy may include a change of the face itself.", "N* moves distant atoms of the slab or the layer by up to 0.55 Å, so its energy may include a change of the face itself.", "N* on the clean face moves distant atoms of the slab by up to 0.46 Å, so its energy may include a change of the face itself.", "The top moves distant atoms of the slab or the layer by up to 1.03 Å, so its energy may include a change of the face itself.", "The top is taken against the reactant's rearranged layer too.", "The clean face's top moves distant atoms of the slab by up to 0.57 Å, so its energy may include a change of the face itself."]}, "run_times": ["a search for a fragment's layers with the learned potential PET-MAD (113 atoms): 2,237 s on 16 vCPUs (AMD EPYC).", "anneals by molecular dynamics, and relaxations with a learned potential, and not DFT (105 atoms): 147 s on one shared H100.", "relaxations with a learned potential, and not DFT (105 atoms): 1 s on one shared H100.", "rev-vdW-DF2 relaxation of a slab in our DFT code, 5 runs (105 atoms): 83 to 155 s each on 16 vCPUs (AMD EPYC).", "rev-vdW-DF2 single point on a slab in our DFT code, with a search for lower electronic states, 5 runs (105 to 107 atoms): 29 to 308 s each on 16 vCPUs (AMD EPYC, Intel Xeon).", "a search for a fragment's poses with the learned potential PET-MAD (107 atoms): 258 s on 16 vCPUs (AMD EPYC).", "a search for a step's saddles with the learned potential PET-MAD (107 atoms): 2,674 s on 16 vCPUs (AMD EPYC).", "rev-vdW-DF2 search for a saddle and its ends in our DFT code, with the learned potential PET-MAD choosing the steps (107 atoms): 985 s on 16 vCPUs (Intel Xeon).", "r²SCAN+rVV10 single point on a slab in our DFT code, with a search for lower electronic states, 3 runs (105 to 107 atoms): 116 to 143 s each on 16 vCPUs (AMD EPYC, Intel Xeon).", "optB88-vdW single point on a slab in our DFT code, with a search for lower electronic states, 3 runs (105 to 107 atoms): 30 to 69 s each on 16 vCPUs (AMD EPYC, Intel Xeon).", "RPBE single point on a slab in our DFT code, with a search for lower electronic states, 3 runs (105 to 107 atoms): 21 to 49 s each on 16 vCPUs (AMD EPYC).", "rev-vdW-DF2 force constants of an adsorbate by finite differences in our DFT code (107 atoms): 191 s on 16 vCPUs (AMD EPYC)."]}